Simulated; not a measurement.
{"formula": "MgIn2S4", "space_group": "Imma", "property": "relaxed structure and ground state", "method": {"name": "r²SCAN", "program": "ABINIT 10.8.3", "in_general": "The crystal is relaxed with density functional theory in ABINIT, a plane-wave PAW code, using r²SCAN, a meta-GGA functional, with spin. DFT starts from a learned potential's guess (PET-MAD or PET-OMat) where that lies near the starting structure, and from the starting structure too where the guess goes far. A few collinear magnetic orders are tried wherever a moment survives, and the relaxation keeps the starting symmetry unless such an order lowers it. All this is at 0 K, for perfectly ordered crystals, without zero-point energy, spin–orbit coupling, a Hubbard U or long-range dispersion forces. ABINIT's PAW files are the JTH set, which was made with PBE.", "caveats": ["The real crystal is a cubic spinel that is mostly inverse, with Mg and In mixed on the octahedral sites. This is an ordered model of the wholly inverse one, in Imma, whose a and b axes lie at 45° to the cube's."]}, "structure": {"cell": {"a": 7.664, "b": 7.582, "c": 10.729}, "sites": [["Mg", "4a", 0, 0, 0], ["In", "4c", 0.25, 0.25, 0.25], ["In", "4e", 0, 0.25, 0.6153], ["S", "8h", 0, 0.0121, 0.2418], ["S", "8i", 0.2283, 0.25, 0.0083]], "relaxed_in": "r²SCAN", "starting_structure": "a guess, made by putting its elements into the structure of NiFe2O4 from the Materials Project", "before_relaxation": {"space_group": "Imma", "cell": {"a": 7.584, "b": 7.587, "c": 10.657}, "sites": [["Mg", "4a", 0, 0, 0], ["In", "4c", 0.25, 0.25, 0.25], ["In", "4e", 0, 0.25, 0.6225], ["S", "8h", 0, 0.0135, 0.2477], ["S", "8i", 0.2404, 0.25, 0.0084]]}}, "values": {"volume_Å3_per_atom": 22.27, "density_g_per_cm3": 4.07, "formation_energy_eV_per_atom": -1.048, "band_gap_eV": 1.49, "least_direct_gap_eV": 1.49, "magnetic_order": "none"}, "notes_on_the_results": {"notes": ["Relaxed MgIn₂S₄: space group Imma, 14 atoms in the primitive cell, 22.27 Å³ per atom, 4.07 g/cm³", "Neighbours: Mg has 6 S (4 at 2.58 and 2 at 2.60 Å) [MgS₆ octahedron, angles 85 to 95°]. In1 has 6 S (2 at 2.60 and 4 at 2.63 Å) [InS₆ octahedron, angles 85 to 95°]. In2 has 4 S (2 at 2.47 and 2 at 2.51 Å) [InS₄ tetrahedron, angles 105 to 115°]. S1 has 3 In (1 at 2.51 and 2 at 2.63 Å) and 1 Mg at 2.60 Å. S2 has 2 In at 2.47 and 2.60 Å and 2 Mg at 2.58 Å. The shortest Mg–Mg distance is 3.79 Å, Mg–In 3.80 Å and In–In 3.83 Å.", "Formation energy: −1.048 eV per atom, from hcp Mg (space group P6_3/mmc), fcc In (space group Fm-3m) and orthorhombic S₈ (space group Fddd).", "Magnetism: no moments survive from a start with parallel spins.", "Band gap (r²SCAN): 1.49 eV, direct, at Γ."]}, "run_times": {"this_calculation": ["The learned potential PET-MAD, first guess at the structure, which DFT may not use (14 atoms): 12 s on 4 vCPUs (Intel Xeon).", "ABINIT, r²SCAN single point, 2 runs (14 atoms): 4.0 min (16 k-points, spin-polarised, light settings) and 5.2 min (72 k-points) on 16 vCPUs (Intel Xeon).", "The learned potential PET-OMat, finite-difference Hessian to precondition DFT's relaxation (14 atoms): 7 s on 4 vCPUs (AMD EPYC).", "ABINIT, r²SCAN relaxation (14 atoms, 16 k-points, 3 steps): 7.6 min on 16 vCPUs (Intel Xeon).", "ABINIT, r²SCAN single point with band energies (14 atoms, 3×3×3 k-mesh, bands at 102 k-points): 9.3 min on 16 vCPUs (Intel Xeon).", "Together these used 7.0 vCPU-hours."]}}